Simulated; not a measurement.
{"formula": "GdPdSbO6", "space_group": "P312", "property": "band gap", "method": {"name": "HSE06, without phonons or spin–orbit coupling, but for the values that name the coupling", "program": "dft", "known_error": "We have no test on such crystals, and in our tests on nine compounds of Pd, Pt or Ir without moments, none an oxide, fluoride or chloride, HSE06 missed the measured gap by 0.3 eV on average, either way."}, "notes": ["The least direct gap is taken within one spin.", "HSE06's band edges were sought on its k-mesh, at points where the ground state's bands lie at or near their edges, and where its own levels pointed to a narrower gap. So a place that symmetry doesn't fix is usually taken from those bands, and is only rough.", "That is with the moments along c, and is only an estimate, since a magnet's band edges may be other states in the two methods.", "Coordinates of k are in the reciprocal axes of the conventional cell.", "The remaining notes are on the crystal's structure and ground state.", "r²SCAN can choose the wrong magnetic order, or give one to a crystal that really has none."], "caution": "The crystal's structure or ground state is in some doubt; see the notes after the results.", "values": {"band_gap_eV": 3.47, "gap_type": "indirect", "valence_top_at": "near k = (0.66, −0.31, 0.39)", "conduction_bottom_at": "near k = (0.33, 0.33, 0.21)", "least_direct_gap_eV": 3.58, "least_direct_gap_at": "near k = (0.33, 0.33, 0.06)", "band_gap_with_spin_orbit_eV": 3.46}, "structure": {"cell": {"a": 5.199, "c": 4.969}, "sites": [["Gd", "1a", 0, 0, 0], ["Pd", "1d", "1/3", "2/3", 0.5], ["Sb", "1f", "2/3", "1/3", 0.5], ["O", "6l", 0.3607, 0.0015, 0.28]], "relaxed_in": "r²SCAN", "starting_structure": "a guess, made by putting other elements into another crystal's structure, and relaxing or resizing it with learned potentials"}, "ground_state": {"method": "r²SCAN", "program": "dft", "energy_above_hull_meV_per_atom": 0, "band_gap_eV": 2.1, "band_gap_with_spin_orbit_eV": 2.09, "magnetic_order": "ferromagnetic", "kind_of_order_is_decided_in_this_method": false}, "notes_on_the_results": {"notes": ["Both edges belong to the majority spin.", "The gap with spin–orbit coupling is HSE06's, less the 0.01 eV that the coupling takes from the gap in r²SCAN on this structure.", "The remaining notes are on the crystal's structure and ground state.", "The magnetic order is undecided, since the lowest states are too close to rank with confidence."]}, "run_times": {"this_property": ["HSE06 single point with band energies (9 atoms, 80 k-points, bands at 7 k-points, spin-polarised): 34 s on 16 vCPUs (AMD EPYC)."]}}